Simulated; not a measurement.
{"formula": "Cu2CdSnSe2S2", "space_group": "C2", "property": "point defect", "of": {"defect": "Co on Sn's site"}, "method": {"name": "HSE06 supercell at one k-point, with the atoms held where r²SCAN left them after a search in PBEsol, and corrected for its size", "program": "VASP 6.6.1, with our DFT code for the band gap and the permittivities, and pydefect 0.10.1 for the correction", "known_error": "Twelve levels of V to Ni in five semiconductors, none an oxide or halide, lay 0.2 eV too near the valence band on average and up to 0.75."}, "notes": ["Charges from +1 to −3 were calculated, in a supercell of 48 atoms whose images lie 10.6 Å apart. There, at one mean-value k-point, away from Γ, VASP relaxed 25 defect structures with PBEsol, and then, with r²SCAN, the best at each charge that the defect held. A relaxation stops, often at its first step in the second functional, once it is predicted to gain under 4 meV more in the first or 8 meV in the second, and that gain is counted. One that runs out of steps may have up to 50 meV left. The size correction (after Kumagai and Oba) uses a static permittivity of 12.2 to 12.8 by axis, from our DFT code's perturbation theory with r²SCAN. That functional gives this crystal a direct gap of only 0.12 eV, so the permittivity is a rough one, from a coarse k-mesh that avoids the points of high symmetry.", "Where Co has a partly filled d or f shell, its levels are less sure, since its structures and spins come from semilocal functionals, and a hybrid too can misplace such a shell.", "Only the nearest neighbours are listed, so longer bonds may be left out.", "The remaining notes are on the crystal's structure and ground state.", "r²SCAN puts Cu's and Ag's filled d levels too high, so such a compound's gap is typically 0.6 to 1.1 eV too narrow, and can close."], "caution": "Some of these results are doubtful; see the notes after them.", "values": {"host_band_gap_eV": 0.86}, "structure": {"cell": {"a": 12.514, "b": 5.706, "c": 5.722, "beta": 116.73}, "sites": [["Cu", "4c", 0.2497, 0, 0.7203], ["Cd", "2a", 0, 0.992, 0], ["Sn", "2b", 0, 0.5105, 0.5], ["Se", "4c", 0.143, 0.2598, 0.8858], ["S", "4c", 0.1374, 0.7453, 0.3945]], "relaxed_in": "r²SCAN", "starting_structure": "a calculated one from the Open Quantum Materials Database"}, "ground_state": {"method": "r²SCAN", "program": "our DFT code", "energy_above_hull_meV_per_atom": 16, "magnetic_order": "none"}, "notes_on_the_results": {"notes": ["VASP then ran HSE06 on four of the defect's structures and on the perfect cell, with the atoms held. Those are the states that were stable in r²SCAN or might become so, with any other spin that lay lowest in PBEsol but that neither of the two could hold, and the hybrid hasn't tested any other charge. The valence-band top is the perfect cell's highest level, moved by r²SCAN's step from its k-point to the true top, and the gap of 0.9 eV is HSE06's by our DFT code. These values leave out spin–orbit coupling, which hardly changes the ground state's gap.", "A carrier is widely spread in the hybrid. In so small a cell its exchange with itself and the size correction then make its level too deep, so that isn't settled. In our tests such acceptors came out 0.15 to 0.35 eV deeper than measured.", "As the Fermi level rises through the gap, the defect's charge seems to go from 0 to −2. (0/−2) isn't settled, and came out 0.42 eV above the valence-band top and 0.44 eV below the conduction-band bottom. It takes more than one electron at once, but there the charge −1 lies 0.03 eV higher, so near that a negative U isn't shown. No positive state was found to be stable in the gap.", "Counting from the valence-band top, the study from r²SCAN's energies, in the same gap, has (+1/−1) at 0.39 eV. Not all of that study's levels are settled.", "At a charge of −2, with three unpaired electrons and 91% of the atoms' spin on one Co, it has 2 S at 2.28 Å and 2 Se at 2.43 Å, where Sn had 2 S at 2.46 Å and 2 Se at 2.56 Å. At a charge of 0, with one unpaired electron and 63% of the atoms' spin on one Co, it has 2 S at 2.23 Å and 2 Se at 2.38 Å, where Sn had 2 S at 2.46 Å and 2 Se at 2.56 Å.", "At a charge of 0, HSE06 leaves a force of 1.0 eV/Å, net of any in the perfect cell, on an atom, so that state might gain up to some tenths of an eV by relaxing. At a charge of 0 a carrier has a wide orbital, which in so small a cell gains up to 0.12 eV too much by exchange with itself, so it may be bound that much less."]}, "run_times": {"this_property": ["Our DFT code, r²SCAN single point (8 atoms, 48 k-points): 10 s on 4 vCPUs (AMD EPYC).", "Our DFT code, HSE06 single point with band energies, 2 runs (8 atoms, 75 k-points): 2.0 min (bands at 1 k-point) and 2.0 min (bands at 5 k-points) on 16 vCPUs (AMD EPYC).", "Our DFT code, HSE06 single point (8 atoms, 75 k-points): 82 s on 16 vCPUs (AMD EPYC).", "Our DFT code, r²SCAN single point with band energies (8 atoms, 5×5×5 k-mesh, bands at 4 k-points): 16 s on 4 vCPUs (AMD EPYC).", "Our DFT code, r²SCAN DFPT permittivity and Born charges with their ground state (8 atoms, 48 k-points): 2.9 min on 16 vCPUs (AMD EPYC).", "Our DFT code, r²SCAN DFPT Γ-point phonons with their ground state (8 atoms, 48 k-points): 16 min on 16 vCPUs (AMD EPYC).", "pydefect, finite-size charge corrections, 32 runs: 2 to 3 s each on 4 vCPUs (AMD EPYC), summing to 67 s.", "Its runs, timed or not, include those on the perfect crystal, and the semilocal search for the defect's structures."]}}